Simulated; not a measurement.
{"material": "amorphous SiO₂/largely crystalline HfO₂ with an oxide layer of 75% Mo and 25% Ge", "family": "dipole layers between amorphous silica and largely crystalline hafnia", "design": {"dopant": "Ge", "codopant": "Mo", "share": 75}, "added_cations_1e14_per_cm2": {"Ge": 1.81, "Mo": 5.44}, "method": "Learned potentials made this structure. NEP89 quenched the two films, and PET-MAD relaxed them, and then, with every mass set to 25 u, melted the middle of the stack at 5000 K, held it at 3200 K for 4.5 ps, cooled it to 1400 K in 9 ps and then to 100 K, and relaxed it. r²SCAN at 500 eV (PAW, Γ point, dipole correction) then relaxed it for up to 12 steps, towards 0.12 eV/Å. Atoms tagged 0 stayed where the potentials put them, and those tagged 2 moved as one body. The undoped stacks' and crystalline oxides' values were calculated beforehand in the DFT code, with the same PAW files. A threshold shift is the vacuum step of a blank, which is the same stack with a layer of HfO₂, less this stack's.", "check_against_measurements": "This method missed its check: for six elements, differences between mean shifts were 0.32 V off, where 0.25 was allowed and predicting no change gives 0.44. That supports a large change's direction, and not its size. The other quantities are unchecked. No measured shift was compared for Ge. No measured shift was compared for Mo.", "limits": "There is no silicon channel, gate metal or fixed charge, and the layer was put at the interface by hand. The potentials have no explicit long-range electrostatics. PET-MAD's energies favour large dipoles more than r²SCAN's do, so it probably exaggerates differences between layers. The slab's free faces can set its gap. The melt's height is fixed by an assumed volume for each oxide, which the added thickness mostly repeats.", "note": "This is one small glass. Its step scatters from glass to glass by 0.6 to 1.2 V, depending on the layer, so only the mean of many is a prediction. A state's shares are as the DFT code divides it among the atoms, and another division would give other shares.", "zero_of_the_shifts": "The blank only adds HfO₂ to HfO₂, which should shift nothing, yet its vacuum step lies 0.26 ± 0.05 V from that of the stack with no layer, for an unknown cause. So the zero of these shifts is unsure by about that much, and those from the blank were mostly more negative than the measured ones. This layer's mean shift is negative from the blank and positive from the stack with no layer, so the calculation doesn't show which way it moves a threshold.", "threshold_shift_of_all_cells_V": {"mean": -0.179, "standard_error": 0.084, "cells": 123, "mean_from_the_stack_with_no_layer": 0.086}, "r2SCAN": {"vacuum_step_hafnia_less_silica_eV": -0.097, "slab_gap_eV": 0.514, "highest_filled_state_shares": {"O": 0.96, "Si": 0.0, "Hf": 0.04, "Mo": 0.0, "Ge": 0.0}, "lowest_empty_state_shares": {"O": 0.36, "Si": 0.02, "Hf": 0.0, "Mo": 0.61, "Ge": 0.0}, "threshold_shift_V": -0.993, "largest_force_left_eV_per_angstrom": 0.082, "dopants": {"Ge": {"effective_coordination_number": 3.95, "oxygen_bond_angstrom": 1.758, "share_of_its_oxygens_on_Si": 0.12, "share_of_its_oxygens_on_Hf": 0.62}, "Mo": {"effective_coordination_number": 4.2, "oxygen_bond_angstrom": 1.801, "share_of_its_oxygens_on_Si": 0.27, "share_of_its_oxygens_on_Hf": 0.42}}, "Si_O_Si_bridges": 43, "oxygens_on_one_Si": 10, "O_O_bonds": 0}, "structure_from_the_learned_potentials": {"cell_angstrom": [10.5, 10.5, 31.0], "elements": "O O O Si O O Si Si O O O O O O Si O O Si Si O O O Si O O Si Si Si Si O O O Si Si O O O O O O O O O Si O Si O O O O O O Si Si Si O Si O Si O Si O O Si O Si Si O O O O O O O Hf Hf O O O Hf O O O Hf O Hf Hf O O O O Hf O Hf O O Hf O Hf O Hf O O Hf O Hf O O O O O O Hf O O O O Hf Hf Hf O O O O O Hf O Hf O O O Hf Hf Hf O O Hf O Hf O O O O O Mo O O O O O O O Mo Ge O O O O Mo Mo O Ge Mo Mo O O O O O O O O O O", "tags": "010101000100110001111001111100000010100001110011001100111000000011110011212111122111122221111111211112222122122221112211222111121211211221221121111111111111111111111111111111", "positions_angstrom": [[1.491, 1.993, 9.044], [2.365, 4.214, 10.469], [9.067, 2.102, 5.538], [4.214, 8.035, 15.269], [9.126, 8.83, 7.696], [2.837, 5.86, 12.524], [10.117, 4.784, 8.42], [3.852, 3.66, 6.707], [1.049, 8.034, 7.763], [5.57, 8.613, 9.864], [8.272, 7.332, 5.696], [5.706, 0.946, 8.265], [7.11, 2.137, 10.06], [0.299, 10.163, 9.189], [5.2, 6.271, 7.322], [8.322, 10.027, 5.501], [3.523, 3.583, 8.267], [0.433, 1.095, 9.881], [2.194, 4.432, 12.068], [0.607, 4.369, 12.405], [7.73, 7.943, 11.317], [2.605, 4.09, 5.795], [10.39, 8.672, 8.698], [0.839, 0.879, 11.44], [9.557, 6.381, 12.091], [8.366, 2.388, 11.061], [6.756, 9.088, 10.787], [9.828, 4.884, 11.571], [1.323, 4.971, 6.169], [8.034, 4.657, 5.892], [4.728, 7.453, 6.316], [4.507, 6.543, 8.769], [7.152, 0.854, 9.016], [3.943, 8.838, 6.612], [3.357, 7.84, 10.855], [4.949, 4.838, 6.617], [10.146, 4.845, 9.995], [9.481, 3.463, 7.716], [6.614, 1.457, 5.819], [8.233, 0.871, 7.797], [0.058, 4.29, 5.43], [7.624, 10.099, 9.889], [2.849, 3.134, 12.803], [4.158, 7.976, 9.436], [1.112, 4.947, 7.798], [1.286, 8.006, 6.15], [9.59, 1.951, 10.122], [3.59, 1.946, 10.574], [4.82, 10.1, 6.185], [6.773, 6.34, 7.583], [8.563, 3.859, 11.708], [10.061, 7.755, 9.968], [9.26, 3.594, 6.099], [5.319, 1.043, 6.675], [2.76, 2.937, 9.538], [4.127, 8.027, 13.582], [3.48, 1.755, 12.197], [9.29, 6.03, 7.78], [9.034, 8.709, 6.071], [0.013, 8.662, 5.422], [8.076, 6.075, 6.699], [2.578, 8.879, 5.761], [1.52, 6.485, 5.672], [8.101, 0.973, 6.174], [6.181, 9.976, 12.027], [3.098, 7.472, 12.448], [9.347, 7.837, 11.421], [1.74, 8.306, 12.835], [3.565, 8.89, 8.191], [4.25, 2.17, 6.279], [2.845, 0.34, 12.703], [8.128, 1.422, 12.396], [6.89, 5.38, 24.872], [8.168, 5.551, 18.933], [4.178, 5.617, 24.972], [5.688, 7.928, 19.956], [4.539, 2.49, 16.471], [3.159, 9.184, 22.911], [0.12, 1.939, 19.771], [4.295, 1.714, 25.011], [8.202, 0.265, 25.014], [5.965, 0.317, 21.567], [0.115, 5.166, 22.978], [1.608, 6.65, 17.152], [0.753, 9.537, 21.235], [6.96, 7.307, 24.185], [1.396, 3.573, 23.402], [5.257, 7.33, 25.405], [10.476, 3.497, 24.991], [9.813, 6.914, 20.854], [4.053, 9.458, 19.536], [4.766, 10.404, 17.921], [2.232, 4.337, 21.564], [2.648, 8.885, 21.005], [8.25, 1.439, 22.713], [2.791, 4.881, 16.792], [9.553, 9.087, 24.807], [1.791, 7.979, 18.742], [4.206, 5.179, 21.184], [4.014, 7.284, 20.883], [8.724, 2.355, 20.951], [8.019, 8.065, 25.578], [8.306, 6.19, 23.041], [9.169, 5.116, 24.565], [5.686, 1.963, 23.578], [4.55, 1.457, 20.976], [2.709, 2.123, 23.93], [4.889, 5.404, 23.157], [5.661, 4.522, 16.936], [2.324, 5.029, 24.408], [2.973, 0.006, 25.171], [8.478, 9.02, 23.096], [6.38, 3.885, 23.423], [2.846, 7.371, 15.818], [1.744, 7.004, 21.716], [4.873, 3.338, 21.601], [10.252, 6.776, 25.051], [4.168, 8.943, 24.641], [8.048, 5.762, 20.925], [9.336, 8.902, 21.148], [4.626, 3.664, 25.486], [5.486, 0.024, 25.131], [8.014, 3.304, 24.47], [9.738, 0.767, 17.412], [0.695, 5.455, 18.657], [0.703, 5.481, 20.706], [4.611, 1.629, 18.958], [9.38, 1.808, 24.348], [7.528, 7.917, 20.713], [0.201, 0.359, 24.959], [5.481, 7.078, 18.194], [9.362, 4.918, 17.605], [6.822, 0.124, 23.506], [8.102, 0.206, 18.62], [7.497, 3.871, 21.775], [2.872, 7.357, 24.867], [1.682, 0.227, 23.438], [7.899, 6.319, 16.48], [1.288, 6.834, 23.66], [5.793, 8.778, 23.238], [0.326, 1.878, 22.81], [6.406, 9.633, 18.714], [0.83, 8.803, 23.774], [8.636, 0.208, 20.551], [6.565, 0.839, 13.202], [1.666, 0.179, 18.045], [3.975, 4.535, 19.188], [2.832, 0.655, 21.53], [6.664, 1.124, 17.042], [9.682, 4.189, 20.667], [9.945, 9.182, 12.114], [6.689, 2.485, 14.595], [9.08, 7.827, 16.02], [0.672, 9.234, 18.21], [0.05, 3.253, 17.226], [0.357, 8.475, 16.606], [0.559, 0.068, 14.217], [7.867, 2.135, 19.204], [6.515, 2.745, 16.312], [3.689, 3.655, 17.678], [8.959, 8.041, 14.366], [6.146, 6.246, 16.864], [0.533, 1.796, 18.115], [1.062, 10.033, 12.722], [8.043, 3.556, 16.667], [4.43, 9.414, 16.134], [10.326, 6.144, 16.293], [9.616, 9.108, 18.966], [5.478, 7.003, 15.449], [6.032, 5.884, 20.654], [6.798, 10.386, 14.544], [8.184, 9.118, 16.715], [4.984, 1.701, 12.851], [2.331, 2.604, 18.106]]}, "structure_after_r2SCAN": {"cell_angstrom": [10.5, 10.5, 31.0], "elements": "O O O Si O O Si Si O O O O O O Si O O Si Si O O O Si O O Si Si Si Si O O O Si Si O O O O O O O O O Si O Si O O O O O O Si Si Si O Si O Si O Si O O Si O Si Si O O O O O O O Hf Hf O O O Hf O O O Hf O Hf Hf O O O O Hf O Hf O O Hf O Hf O Hf O O Hf O Hf O O O O O O Hf O O O O Hf Hf Hf O O O O O Hf O Hf O O O Hf Hf Hf O O Hf O Hf O O O O O Mo O O O O O O O Mo Ge O O O O Mo Mo O Ge Mo Mo O O O O O O O O O O", "tags": "010101000100110001111001111100000010100001110011001100111000000011110011212111122111122221111111211112222122122221112211222111121211211221221121111111111111111111111111111111", "positions_angstrom": [[1.491, 1.993, 9.044], [2.363, 4.178, 10.462], [9.067, 2.102, 5.538], [4.423, 7.689, 15.134], [9.126, 8.83, 7.696], [2.801, 5.824, 12.475], [10.117, 4.784, 8.42], [3.852, 3.66, 6.707], [1.049, 8.034, 7.763], [5.608, 8.537, 9.839], [8.272, 7.332, 5.696], [5.706, 0.946, 8.265], [7.128, 2.128, 10.058], [0.328, 10.153, 9.172], [5.2, 6.271, 7.322], [8.322, 10.027, 5.501], [3.523, 3.583, 8.267], [0.463, 1.071, 9.894], [2.194, 4.381, 12.061], [0.608, 4.296, 12.394], [7.767, 7.999, 11.371], [2.605, 4.09, 5.795], [10.39, 8.672, 8.698], [0.876, 0.84, 11.439], [9.568, 6.332, 12.039], [8.397, 2.328, 11.054], [6.759, 9.084, 10.775], [9.832, 4.826, 11.567], [1.323, 4.971, 6.169], [8.034, 4.657, 5.892], [4.728, 7.453, 6.316], [4.507, 6.543, 8.769], [7.152, 0.854, 9.016], [3.943, 8.838, 6.612], [3.34, 7.831, 10.824], [4.949, 4.838, 6.617], [10.142, 4.799, 9.99], [9.481, 3.463, 7.716], [6.614, 1.457, 5.819], [8.233, 0.871, 7.797], [0.058, 4.29, 5.43], [7.625, 10.074, 9.847], [2.89, 3.109, 12.795], [4.165, 7.973, 9.43], [1.112, 4.947, 7.798], [1.286, 8.006, 6.15], [9.613, 1.919, 10.098], [3.621, 1.928, 10.561], [4.82, 10.1, 6.185], [6.773, 6.34, 7.583], [8.578, 3.79, 11.721], [10.044, 7.743, 9.949], [9.26, 3.594, 6.099], [5.319, 1.043, 6.675], [2.773, 2.913, 9.538], [4.327, 7.815, 13.454], [3.564, 1.749, 12.195], [9.29, 6.03, 7.78], [9.034, 8.709, 6.071], [0.013, 8.662, 5.422], [8.076, 6.075, 6.699], [2.578, 8.879, 5.761], [1.52, 6.485, 5.672], [8.101, 0.973, 6.174], [6.095, 10.024, 11.909], [3.162, 7.408, 12.415], [9.379, 7.818, 11.433], [1.899, 8.32, 12.931], [3.565, 8.89, 8.191], [4.25, 2.17, 6.279], [2.912, 0.344, 12.696], [8.203, 1.274, 12.314], [7.021, 4.909, 24.662], [8.296, 5.259, 18.706], [4.309, 5.146, 24.762], [5.868, 7.517, 19.798], [4.76, 2.136, 16.272], [3.283, 8.721, 22.712], [0.312, 1.514, 19.569], [4.426, 1.243, 24.802], [8.333, -0.206, 24.804], [6.091, -0.158, 21.341], [0.243, 4.685, 22.738], [1.786, 6.268, 16.945], [0.922, 9.072, 21.024], [7.091, 6.836, 23.976], [1.527, 3.102, 23.193], [5.388, 6.859, 25.195], [10.607, 3.026, 24.782], [9.975, 6.455, 20.681], [4.209, 9.019, 19.345], [4.93, 9.99, 17.788], [2.375, 3.861, 21.344], [2.814, 8.43, 20.804], [8.373, 0.969, 22.512], [2.954, 4.509, 16.571], [9.684, 8.616, 24.598], [1.984, 7.572, 18.546], [4.345, 4.756, 20.997], [4.191, 6.853, 20.701], [8.91, 1.885, 20.772], [8.15, 7.594, 25.369], [8.436, 5.719, 22.831], [9.299, 4.646, 24.356], [5.816, 1.493, 23.369], [4.702, 1.032, 20.793], [2.84, 1.653, 23.72], [5.019, 4.933, 22.948], [5.854, 4.166, 16.802], [2.455, 4.559, 24.199], [3.104, -0.465, 24.962], [8.608, 8.55, 22.887], [6.511, 3.415, 23.214], [3.043, 7.012, 15.632], [1.928, 6.516, 21.508], [5.054, 2.918, 21.39], [10.382, 6.306, 24.842], [4.299, 8.473, 24.432], [8.191, 5.296, 20.724], [9.497, 8.432, 20.978], [4.756, 3.193, 25.277], [5.617, -0.446, 24.922], [8.144, 2.833, 24.26], [9.875, 0.373, 17.22], [0.898, 5.091, 18.467], [0.85, 5.017, 20.521], [4.761, 1.214, 18.771], [9.51, 1.338, 24.139], [7.7, 7.473, 20.533], [0.331, -0.112, 24.749], [5.642, 6.715, 18.005], [9.572, 4.564, 17.493], [6.953, -0.347, 23.296], [8.271, -0.232, 18.451], [7.68, 3.403, 21.582], [3.002, 6.886, 24.658], [1.813, -0.243, 23.228], [8.086, 5.943, 16.262], [1.419, 6.364, 23.45], [5.924, 8.307, 23.029], [0.433, 1.431, 22.574], [6.577, 9.222, 18.559], [0.961, 8.332, 23.565], [8.848, -0.249, 20.358], [6.634, 0.78, 13.176], [1.827, -0.238, 17.836], [4.121, 4.086, 18.986], [2.994, 0.202, 21.339], [6.85, 0.755, 16.864], [9.803, 3.755, 20.333], [10.085, 9.112, 12.112], [6.922, 2.298, 14.468], [9.261, 7.462, 15.852], [0.846, 8.82, 18.048], [0.234, 2.871, 17.061], [0.534, 8.11, 16.413], [0.62, 0.053, 14.224], [7.992, 1.675, 19.06], [6.711, 2.404, 16.229], [3.836, 3.268, 17.457], [9.143, 7.733, 14.204], [6.35, 5.883, 16.698], [0.69, 1.374, 17.904], [1.162, 10.008, 12.747], [8.226, 3.168, 16.657], [4.632, 9.06, 15.976], [10.498, 5.768, 16.115], [9.784, 8.638, 18.765], [5.661, 6.624, 15.271], [6.18, 5.447, 20.452], [6.868, 10.175, 14.399], [8.348, 8.733, 16.564], [5.065, 1.712, 12.83], [2.51, 2.161, 17.786]]}, "run_times": ["melt and quench of 2 cells with the learned potential PET-MAD, 64 runs (174 atoms): 3,781 to 7,024 s each on 4 vCPUs (AMD EPYC, Intel Xeon).", "r²SCAN relaxation, 128 runs (174 atoms): 132 to 1,080 s each on 16 vCPUs (AMD EPYC, Intel Xeon).", "HSE06 single point, 3 runs (174 atoms): 662 to 1,084 s each on 16 vCPUs (AMD EPYC, Intel Xeon)."]}